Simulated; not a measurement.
{"formula": "HfZr3Nb", "space_group": "P-1", "property": "relaxed structure and formation energy", "method": {"name": "r²SCAN", "program": "our DFT code", "known_error": "On alloys and other crystals with few anions or none in our tests, it missed measured formation enthalpies by 0.05 eV per atom and volumes by 1.5% on average. Its competing phases and elements may have used any of our builds. Put on one zero, their energies agreed within 0.13 meV per atom in nine of ten, but about one magnetic run in fifty ended in another state."}, "notes": ["The values with spin–orbit coupling rest on a further run, with no atom moved. All the others leave it out.", "The hull is built from a list of measured and predicted phases of these elements, in the same method. Most of those were relaxed by a learned potential and then loosely by DFT, which in a few left the potential's cell as it was.", "In our tests the cohesive energies of 22 transition metals missed by 0.4 eV per atom on average, and a compound carries its elements' errors in proportion.", "The states at the Fermi level are averaged over about 0.1 eV.", "A label such as Zr1 counts that element's sites, in the structure's order.", "The formation energy is relative to hcp Hf, ω-Zr (lower in r²SCAN than its usual form) and bcc Nb.", "Our list of phases has no other structure of this formula, so none was compared."], "structure": {"cell": {"a": 3.118, "b": 7.701, "c": 9.91, "alpha": 108.95, "beta": 90.67, "gamma": 101.23}, "sites": [["Hf", "2i", 0.0855, 0.1146, 0.1562], ["Zr", "2i", 0.2261, 0.4925, 0.7485], ["Zr", "2i", 0.3558, 0.7168, 0.0653], ["Zr", "2i", 0.3607, 0.7115, 0.5464], ["Nb", "2i", 0.1805, 0.0888, 0.6346]], "relaxed_in": "r²SCAN", "before_relaxation": {"source": "a calculated one from the Alexandria database", "space_group": "P-1", "cell": {"a": 3.11, "b": 7.649, "c": 9.96, "alpha": 108.62, "beta": 91.06, "gamma": 100.89}, "sites": [["Hf", "2i", 0.0958, 0.1146, 0.1572], ["Zr", "2i", 0.1926, 0.4887, 0.75], ["Zr", "2i", 0.3734, 0.7194, 0.0642], ["Zr", "2i", 0.3753, 0.7089, 0.5427], ["Nb", "2i", 0.1898, 0.085, 0.6373]]}}, "values": {"formation_energy_eV_per_atom": 0.081, "energy_above_hull_meV_per_atom": 99, "cohesive_energy_eV_per_atom": 5.89, "band_gap_eV": 0.0, "states_at_fermi_level_per_eV_per_atom": 1.17, "unenhanced_sommerfeld_coefficient_mJ_per_K2_per_mol_of_atoms": 2.76, "density_g_per_cm3": 8.23, "volume_Å3_per_atom": 22.01, "magnetic_order": "none", "formation_energy_with_spin_orbit_eV_per_atom": 0.079, "band_gap_with_spin_orbit_eV": 0.0, "states_at_fermi_level_with_spin_orbit_per_eV_per_atom": 1.18, "dimensions_of_bonding": 3, "is_polar": false, "nearest_neighbours_Å": {"Nb–Nb": 2.69, "Zr–Nb": 2.92, "Hf–Hf": 3.0, "Zr–Zr": 3.0}, "neighbours": {"Hf": "3 Hf (1 at 3.00 and 2 at 3.12 Å), 1 Nb at 3.01 Å and 8 Zr at 3.14 to 3.30 Å [anticuboctahedron]", "Zr1": "1 Nb at 2.92 Å, 8 Zr at 3.00 to 3.25 Å and 2 Hf at 3.20 and 3.21 Å", "Zr2": "7 Zr at 3.03 to 3.47 Å, 2 Nb at 3.06 and 3.48 Å and 4 Hf at 3.18 to 3.30 Å", "Zr3": "4 Nb (1 at 2.92, 1 at 2.94 and 2 at 3.34 Å), 7 Zr at 3.00 to 3.42 Å and 2 Hf at 3.14 and 3.27 Å", "Nb": "4 Nb (1 at 2.69, 2 at 3.12 and 1 at 3.43 Å), 7 Zr at 2.92 to 3.48 Å and 1 Hf at 3.01 Å"}, "lowest_mixture_of_other_formulas": [{"formula": "HfZr2", "space_group": "P6/mmm", "share_of_atoms": 0.6, "formation_energy_eV_per_atom": -0.03, "structure_is_from": "OQMD"}, {"formula": "Nb", "share_of_atoms": 0.2}, {"formula": "Zr", "share_of_atoms": 0.2}], "energy_above_that_mixture_meV_per_atom": 99}, "repeats": [{"of": "relaxation and ground state", "report": ["VASP relaxed HfZr₃Nb again in r²SCAN, from our DFT code's structure but with its own starting spins, with VASP's own PAW files and energies of the elements. Our DFT code's values are in brackets.", "It has space group P-1, with a = 3.118 Å (3.118 Å), b = 7.695 Å (7.701 Å), c = 9.918 Å (9.910 Å), α = 109.02° (108.95°), β = 90.67° (90.67°), γ = 101.24° (101.23°), and no atom shifted by more than 0.006 Å within the cell.", "Formation energy: 0.080 eV per atom (0.081).", "Volume: 21.99 Å³ per atom (22.01).", "Gap: 0.00 eV (0.00)."], "run_times": {"this_calculation": ["The learned potential PET-OMat, finite-difference Hessian to precondition DFT's relaxation, 2 runs (10 atoms): 12 to 13 s each on 4 vCPUs (AMD EPYC)."]}}], "notes_on_the_results": {"notes": ["DFT reaches this structure both by itself and after a learned potential has taken the relaxation's first steps. No distortion of lower symmetry was looked for, except any that an order of spins or orbitals brings, so the crystal may be unstable against one.", "No lower state came from starting with parallel or opposed spins."]}, "run_times": {"relaxation_and_ground_state": ["The learned potential PET-MAD, first guess at the structure, which DFT may not use (10 atoms): 11 s on 4 vCPUs (AMD EPYC).", "Our DFT code, r²SCAN single point, 2 runs (10 atoms, 48 k-points, spin-polarised): 36 to 63 s each on 4 vCPUs.", "Our DFT code, r²SCAN single point, 21 runs: from 8 s (10 atoms, 180 k-points, light settings) to 60 s (20 atoms, 96 k-points, spin-polarised, light settings) on 16 vCPUs, summing to 7.6 min.", "Our DFT code, r²SCAN relaxation, 2 runs (10 atoms): 16 s (96 k-points, 7 steps) and 34 s (200 k-points, 8 steps) on 16 vCPUs (AMD EPYC).", "Our DFT code, r²SCAN single point with band energies (10 atoms, 220 k-points, bands at 562 k-points): 34 s on 16 vCPUs (AMD EPYC).", "Our DFT code, r²SCAN single point with density of states (10 atoms, 108 k-points, 864-point k-mesh for the density of states): 16 s on 16 vCPUs (AMD EPYC).", "Our DFT code, r²SCAN+SOC single point with density of states (10 atoms, 108 k-points, 864-point k-mesh for the density of states): 93 s on 16 vCPUs (AMD EPYC).", "Together these used 3.0 vCPU-hours."]}}